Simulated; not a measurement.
{"formula": "MgCdSn2As4", "space_group": "I-4", "property": "piezoelectric response", "method": {"name": "r²SCAN+rVV10, from the Berry phases and stresses of strained cells, the Born charges and the vibrations at Γ, at 0 K, with the response to a field in r²SCAN", "program": "dft", "known_error": "In our tests of r²SCAN on three crystals like wurtzite, d₃₃ was 2 to 20% from the measured one, and a soft crystal's coefficients, or those whose electrons' and atoms' parts largely cancel, can be much further off."}, "notes": ["The coefficients are the independent ones of one domain, in Voigt's notation, with x along a and y in the plane of a and b. e is for a held strain, and d for a free crystal.", "The values leave out spin–orbit coupling."], "caution": "Some of these results are doubtful; see the notes after them.", "structure": {"cell": {"a": 6.095, "c": 11.903}, "sites": [["Mg", "2a", 0, 0, 0], ["Cd", "2c", 0, 0.5, 0.25], ["Sn", "2b", 0, 0, 0.5], ["Sn", "2d", 0, 0.5, 0.75], ["As", "8g", 0.2469, 0.252, 0.8765]], "relaxed_in": "r²SCAN+rVV10", "starting_structure": "a calculated one from the Open Quantum Materials Database"}, "values": {"largest_longitudinal_e_C_per_m2": 0.06, "largest_longitudinal_d_pC_per_N": 1.0, "largest_shear_d_pC_per_N": 2.1, "size_of_hydrostatic_d_pC_per_N": 0.0, "largest_longitudinal_g_mV_m_per_N": 8.0, "largest_thickness_coupling_k2_percent": 0.0, "largest_shear_thickness_coupling_k2_percent": 0.1, "largest_clamped_film_e31f_C_per_m2": 0.08, "largest_harvesting_figure_GPa": 0.0, "e_C_per_m2": {"e14": -0.07, "e15": 0.03, "e31": 0.02, "e36": -0.01}, "d_pC_per_N": {"d14": -1.9, "d15": 0.9, "d31": 0.7, "d36": -0.3}, "elastic_constants_GPa": {"C11": 78.1, "C12": 45.7, "C13": 46.4, "C33": 75.6, "C44": 34.6, "C66": 32.8, "C16": 0.6}}, "ground_state": {"method": "r²SCAN+rVV10", "program": "dft", "energy_above_hull_meV_per_atom": 0, "magnetic_order": "none"}, "notes_on_the_results": {"notes": ["The longitudinal e is largest in size along (x, y, z) = (0.40, 0.71, 0.58), at −0.06 C/m². Of that, +0.60 comes from the electrons with the atoms held, and −0.66 from the atoms' shifts.", "A plate's most nearly longitudinal thickness vibration has a coupling k² of under 0.1%, however the plate is cut. A shear thickness vibration's k² is up to 0.1%, with the normal along (x, y, z) = (0.54, 0.84, 0.00).", "In a film that its substrate holds in the plane, the transverse coefficient e₃₁,f, which is the charge on its faces for a stretch in the plane, is up to 0.08 C/m² in size, with the film's normal along (x, y, z) = (−0.10, 0.96, 0.26). The harvesting figure e₃₁,f²/ε is under 0.1 GPa.", "In size, the largest longitudinal d is 1.0 pC/N, along (x, y, z) = (0.35, 0.74, 0.58). The largest voltage coefficient g of a plate with electrodes on its faces, which is d over the free crystal's permittivity, both along its normal, is 8.0 mV m/N, along (x, y, z) = (0.36, 0.74, 0.57). The largest shear coefficient of any cut is 2.1 pC/N in size, with the field along (x, y, z) = (0.54, 0.84, 0.00), and the shear in a plane that contains the field. The crystal isn't polar, so an equal pressure on all sides gives no polarisation.", "No total e here reaches 0.1 C/m², and two programs' values can differ by 0.02 C/m², so e and the figures that follow from it are rough.", "The remaining notes are on the crystal's structure and ground state.", "At its size, the gap in r²SCAN+rVV10 is typically 20 to 40% too narrow, by our tests, and can be under half the real one."]}, "run_times": {"this_property": ["r²SCAN+rVV10 finite-difference Γ-point phonons with their ground state (8 atoms, 200 k-points): 6.2 min on 16 vCPUs (Intel Xeon).", "r²SCAN DFPT permittivity and Born charges with their ground state (8 atoms, 200 k-points, 5,280-point k-mesh for the field's response in a reduced basis): 79 min on 32 vCPUs (Intel Xeon).", "r²SCAN+rVV10 single point with Berry-phase polarisation, 5 runs (8 atoms, 8×8×8 k-mesh): 48 s to 1.7 min each on 16 vCPUs (AMD EPYC), summing to 6.1 min.", "Together these used 45 vCPU-hours."]}}